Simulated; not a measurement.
{"series": "Guests making the same hops into vacancies of amorphous WN, in which only the guest changes", "guest": "Sb", "host": "amorphous WN", "what": "One Sb atom on a site of W, hopping into a vacancy of that site's element beside it. A real glass needn't diffuse by vacancies, which can close up, above all when it's warm.", "method": "Plane-wave PAW DFT in our DFT code, in neutral cells at the host's own lattice, with a Gaussian smearing of 0.1 eV and no vibrational terms. r²SCAN relaxed the atoms to about 0.025 eV/Å, and ran climbing-image elastic bands to 0.06, at the one k-point (¼, ¼, ¼) and without the program's default test that a top has only one unstable direction. Its energies are single points with a search for lower electronic states, on a shifted 2×2×2 mesh, with a smooth cutoff centred on 510 eV, and are extrapolated to no smearing. PBEsol and RPBE have the same structures, scaled to the host's volume in that functional, with no relaxation or search of their own, so a very low barrier can come out negative. They start from r²SCAN's state, or for a foreign guest from V to Ni afresh, with a moment on it.", "search": "The learned potential PET-MAD-S 1.6 tried 24 random vacancies, each with up to three of its nearest like atoms. 24 stayed open at both ends of a hop with a barrier, and each took its easiest such hop. r²SCAN ran 12 of them for the host's own atom, and these are among those that it confirmed. So they aren't a fair sample of all its sites, and probably favour that atom over a guest. A guest starts from that atom's band. The potential also relaxed three bowed paths for it, and r²SCAN ran the lowest that went another way, if that was about as low. Other neighbours' hops, and the vacancy's way back round the guest, weren't tried.", "definitions": "The substitution energy is that of exchanging a host atom for the guest, with both elements as reservoirs. It and the binding count from any lower state to which the host relaxed once its atom was put back (host_settled_by_eV). A vacancy's formation energy is against its own element too. The binding is positive where the guest makes the vacancy cheaper to form. The barrier is the path's top over its start. The activation over the host's own atom is the guest's barrier, less that atom's on the same hop and less the binding. An element's reference is its crystal, relaxed in each functional: rhombohedral Sb; body-centred cubic W. A rate is (kT/h) exp(−barrier/kT), with that prefactor assumed, for a guest that is already at the start. It ignores the hop back, and so is no rate of diffusion. Neighbours lie within 0.45 Å of the sum of the two covalent radii. Charges and volumes are Bader's, and are null where the program warned of unstable basins at or beside the guest, and for Be, whose charges proved erratic. Moments are Hirshfeld's, and in a host that is otherwise no magnet a small one on the cell alone may be an artefact. atoms_near lists those within 3.6 Å of the guest, by their x, y and z from it in Å. band is at the one k-point, and gives each image's distance of the guest from its start in Å, and its energy in eV. Of the other bands, an unfinished one was usually stopped as too high, so its top is no saddle, and one to no well ends under 0.05 eV below its top. band's_warnings are the program's own codes. estimated_change_at_a_relaxed_volume_eV comes from the pressures and the bulk modulus, and isn't included in any value.", "lab_check": "This sort of host hasn't been checked. In metallic glasses, changes between guests in the main method's mean activation over the host's own atom missed those in measured activation energies of diffusion by 105% of their size.", "known_errors": "Sites differ, and one guest's barriers in one host scatter by a median 60% of their mean. A missed path leaves a barrier too high. Twice as many bowed paths from another seed moved 48 barriers by a mean of 0.000 eV (0.0% of their mean size). Going from the one k-point to the mesh moved 1309 barriers of voids and vacancies by a mean of 0.05 eV (5% of their mean size), and a 3×3×3 mesh then moved 16 voids' barriers by a mean of 0.02 eV (1% of their mean size). VASP's r²SCAN, on the same structures, differed from 23 barriers by a mean of 0.005 eV (0.5% of their mean size). The test of a top's order left 13 voids' barriers unchanged, 12 of them in metallic glasses. Three more, in trial cells of nitrides, gave no comparison, as the repeat found a lower start. No larger cell was tried.", "the_host": {"cells": "3 periodic cells with no surface, chosen from four or five for a low energy and no strong Bragg peak, though so small a cell can be partly ordered or demixed. Learned potentials quenched them from the melt (NEP89, under 1 GPa, at about 200 and 500 K/ps; PET-MAD-S 1.6 at about 300 K/ps), with springs to keep hot anions from pairing. The learned PET-MAD-S 1.6 annealed each briefly and kept whichever of 360 or more local disturbances, swaps of unlike atoms among them, lowered it, and r²SCAN relaxed it to about zero stress. Such a glass can still settle further, and a deposited film can be more porous, less pure or crystalline.", "atoms_in_a_cell": {"N": 56, "W": 56}, "in_r²SCAN_without_spin": {"density_g_cm3": 14.01, "one_cell's_rough_bulk_modulus_GPa": 280, "states_at_the_Fermi_level_per_eV_and_atom": 0.3, "mean_Bader_charges_e": {"N": -1.47, "W": 1.47}}}, "over_the_hops": {"on_W_sites": {"substitution_energy_eV": {"count": 4, "mean": {"r²SCAN": 2.97, "PBEsol": 2.78, "RPBE": 2.67}, "r²SCAN's_range": [1.82, 3.77], "r²SCAN's_standard_error": 0.44, "methods'_agreement_beyond_0.05_eV": {"on_each_member's_sign": {"agree": 4, "disagree": 0}, "on_each_pair's_order": {"agree": 5, "disagree": 0, "too_close_to_tell": 1}}}, "binding_to_the_vacancy_eV": {"count": 1, "mean": {"r²SCAN": 0.26, "PBEsol": 0.25, "RPBE": 0.04}, "methods'_agreement_beyond_0.05_eV": {"on_each_member's_sign": {"agree": 0, "disagree": 0, "too_close_to_tell": 1}}}, "barrier_eV": {"count": 2, "mean": {"r²SCAN": 0.61, "PBEsol": 0.38, "RPBE": 0.71}, "r²SCAN's_range": [0.44, 0.78], "r²SCAN's_standard_error": 0.17, "methods'_agreement_beyond_0.05_eV": {"on_each_member's_sign": {"agree": 2, "disagree": 0}, "on_each_pair's_order": {"agree": 1, "disagree": 0}}}, "activation_over_the_host's_own_atom_eV": {"count": 1, "mean": {"r²SCAN": -1.21, "PBEsol": -1.55, "RPBE": -1.07}, "methods'_agreement_beyond_0.05_eV": {"on_each_member's_sign": {"agree": 1, "disagree": 0}}}}}, "hops": [{"hop": 1, "cell": 1, "between_sites_of": "W", "no_binding": "Beside the vacancy the guest led to an arrangement that is lower for the host's own atom too, and that gain would count as binding.", "barrier_eV": {"r²SCAN": 0.78, "PBEsol": 0.69, "RPBE": 0.97}, "end_over_start_eV": {"r²SCAN": 0.26, "PBEsol": 0.13, "RPBE": 0.34}, "substitution_energy_eV": {"r²SCAN": 1.82, "PBEsol": 1.84, "RPBE": 1.55}, "barrier_of_the_host's_own_atom_eV": {"r²SCAN": 0.86, "PBEsol": 0.86, "RPBE": 0.79}, "vacancy's_formation_energy_with_no_guest_eV": {"PBEsol": 2.28, "RPBE": 1.37}, "log10_of_the_hop's_rate_per_s": {"100 °C": {"r²SCAN": 2.4, "PBEsol": 3.5, "RPBE": -0.2, "spread": 3.7}, "400 °C": {"r²SCAN": 7.3, "PBEsol": 8.0, "RPBE": 5.9, "spread": 2.1}}, "in_r²SCAN": {"with_no_vacancy": {"distance_from_the_site_Å": 0.8, "neighbours": {"N": {"count": 2, "shortest_Å": 2.17, "mean_Å": 2.21}, "W": {"count": 9, "shortest_Å": 2.79, "mean_Å": 3.1}}, "charge_e": 0.54, "volume_Å³": 18.3, "moment_μB": 0.0}, "at_the_start": {"neighbours": {"N": {"count": 2, "shortest_Å": 2.17, "mean_Å": 2.22}, "W": {"count": 8, "shortest_Å": 2.77, "mean_Å": 3.06}}, "charge_e": 0.55, "volume_Å³": 18.8, "moment_μB": 0.0, "atoms_near": "N -0.01 1.31 1.73; N 0.42 -1.17 -1.89; W 2.08 -1.62 -0.85; N -0.74 -1.27 2.39; N 0.53 2.20 -1.71; W -1.51 1.99 -1.43; W 0.77 -2.33 1.55; W 2.20 1.66 -0.91; N -2.62 0.20 -1.68; W -0.95 -0.60 -2.92; N -2.50 1.91 0.35; N -2.45 -1.93 0.55; W 0.60 0.01 3.20; W -3.24 -0.09 0.30; N 2.81 -0.01 -1.83; W 2.99 -0.77 1.42; W -1.84 1.99 2.18"}, "at_the_top": {"neighbours": {"N": {"count": 3, "shortest_Å": 2.08, "mean_Å": 2.11}, "W": {"count": 6, "shortest_Å": 2.71, "mean_Å": 3.07}}, "charge_e": 1.44, "volume_Å³": 16.3, "moment_μB": 0.0, "atoms_near": "N -1.00 -0.42 -1.77; N 1.26 1.16 -1.21; N -1.71 0.18 1.30; N 2.20 -1.32 0.23; W 1.78 -0.25 2.03; W -0.96 -1.25 2.42; N -1.26 2.34 -1.17; N 0.31 0.84 2.84; W 2.98 0.63 -0.43; W -2.42 1.96 0.60; W 0.16 1.94 -2.60; N -1.18 -2.98 -0.79; W -2.54 0.93 -1.90"}, "moving_most_across_the_top": "the guest", "at_the_end": {"neighbours": {"N": {"count": 3, "shortest_Å": 2.1, "mean_Å": 2.14}, "W": {"count": 9, "shortest_Å": 2.77, "mean_Å": 3.14}}, "charge_e": 1.25, "volume_Å³": 15.3, "moment_μB": 0.0}, "jump_Å": 3.22, "neighbours_left_behind": 6, "other_atoms_that_moved_over_1_Å": [], "band": [[0.0, 0.0], [0.2, 0.13], [0.5, 0.26], [1.2, 0.67], [1.6, 0.58], [1.8, 0.49], [2.0, 0.61], [2.1, 0.64], [2.4, 0.77], [2.9, 0.53], [3.2, 0.31]], "moved_with_spin": false, "rise_in_the_cell's_pressure_from_start_to_top_GPa": -1.03, "estimated_change_at_a_relaxed_volume_eV": {"barrier": 0.06}}}, {"hop": 2, "cell": 1, "between_sites_of": "W", "no_barrier": "From both sites the guest relaxed to within 1 Å of one place, so it makes no hop between them.", "no_binding": "The guest's places with and without the vacancy are 1.9 Å apart, so the difference between two sites would count as binding.", "doubts": ["At the start, the guest lies over 1 Å from its place in the hop of the host's own atom."], "substitution_energy_eV": {"r²SCAN": 2.71, "PBEsol": 2.44, "RPBE": 2.37}, "barrier_of_the_host's_own_atom_eV": {"r²SCAN": 0.85, "PBEsol": 0.78, "RPBE": 0.73}, "vacancy's_formation_energy_with_no_guest_eV": {"r²SCAN": 1.59, "PBEsol": 1.97, "RPBE": 1.27}, "in_r²SCAN": {"with_no_vacancy": {"distance_from_the_site_Å": 0.7, "neighbours": {"N": {"count": 3, "shortest_Å": 2.09, "mean_Å": 2.26}, "W": {"count": 8, "shortest_Å": 2.85, "mean_Å": 3.11}}, "charge_e": 0.99, "volume_Å³": 17.6, "moment_μB": 0.0}, "at_the_start": {"neighbours": {"N": {"count": 3, "shortest_Å": 1.99, "mean_Å": 2.06}, "W": {"count": 6, "shortest_Å": 2.89, "mean_Å": 3.21}}, "charge_e": 1.53, "volume_Å³": 16.4, "moment_μB": 0.0, "atoms_near": "N 0.11 -1.22 1.57; N 0.05 -1.45 -1.49; N -2.04 0.57 0.04; W 0.52 2.72 -0.83; W -0.20 0.06 -2.91; N 2.36 0.49 1.69; N -0.40 2.89 1.14; N -1.99 -2.47 0.04; W 1.43 2.23 1.78; W -2.14 2.59 0.10; W 3.14 1.35 0.06; W -0.10 -3.20 1.29; N -2.08 0.48 2.80; N 0.33 2.21 -2.75; W -0.87 -1.01 3.31"}}}, {"hop": 3, "cell": 2, "between_sites_of": "W", "no_barrier": "The guest hardly rests at its start, as its path rises by under 0.05 eV, on the band or in the single points.", "no_binding": "The guest's places with and without the vacancy are 1.7 Å apart, so the difference between two sites might count as binding.", "doubts": ["At the start, the guest lies over 1 Å from its place in the hop of the host's own atom."], "substitution_energy_eV": {"r²SCAN": 3.55, "PBEsol": 3.22, "RPBE": 3.37}, "barrier_of_the_host's_own_atom_eV": {"r²SCAN": 1.75, "PBEsol": 1.77, "RPBE": 1.7}, "vacancy's_formation_energy_with_no_guest_eV": {"r²SCAN": 1.21, "PBEsol": 1.61, "RPBE": 0.85}, "in_r²SCAN": {"with_no_vacancy": {"distance_from_the_site_Å": 0.7, "neighbours": {"N": {"count": 4, "shortest_Å": 2.15, "mean_Å": 2.23}, "W": {"count": 7, "shortest_Å": 2.87, "mean_Å": 3.12}}, "charge_e": 1.48, "volume_Å³": 15.5, "moment_μB": 0.0}, "at_the_start": {"neighbours": {"N": {"count": 3, "shortest_Å": 1.99, "mean_Å": 2.11}, "W": {"count": 4, "shortest_Å": 3.11, "mean_Å": 3.2}}, "charge_e": 1.58, "volume_Å³": 18.0, "moment_μB": 0.0, "atoms_near": "N -1.63 0.34 1.10; N 1.23 1.64 0.38; N 1.85 -0.87 0.97; N 0.24 0.25 -2.79; N -2.18 -2.10 -0.08; W 1.79 -2.52 -0.27; W 0.95 -1.62 -2.50; W 3.06 0.85 0.77; W -2.72 -1.08 1.51; N -1.18 -1.73 -2.60; N 0.24 -3.37 0.36; N 0.01 1.39 3.20; W 0.72 2.75 2.03; W -0.94 -3.22 -1.23; N -1.63 3.17 -0.47; N 0.54 -1.85 3.03"}}}, {"hop": 4, "cell": 3, "between_sites_of": "W", "doubts": ["Some of these results are doubtful; see the notes after them."], "barrier_eV": {"r²SCAN": 0.44, "PBEsol": 0.07, "RPBE": 0.45}, "end_over_start_eV": {"r²SCAN": -1.2, "PBEsol": -1.39, "RPBE": -1.0}, "substitution_energy_eV": {"r²SCAN": 3.77, "PBEsol": 3.61, "RPBE": 3.38}, "binding_to_the_vacancy_eV": {"r²SCAN": 0.26, "PBEsol": 0.25, "RPBE": 0.04}, "activation_over_the_host's_own_atom_eV": {"r²SCAN": -1.21, "PBEsol": -1.55, "RPBE": -1.07}, "barrier_of_the_host's_own_atom_eV": {"r²SCAN": 1.4, "PBEsol": 1.37, "RPBE": 1.48}, "vacancy's_formation_energy_with_no_guest_eV": {"r²SCAN": 0.33, "PBEsol": 0.96, "RPBE": -0.12}, "log10_of_the_hop's_rate_per_s": {"100 °C": {"r²SCAN": 6.9, "PBEsol": 12.0, "RPBE": 6.9, "spread": 5.1}, "400 °C": {"r²SCAN": 9.8, "PBEsol": 12.6, "RPBE": 9.8, "spread": 2.8}}, "in_r²SCAN": {"with_no_vacancy": {"distance_from_the_site_Å": 0.4, "neighbours": {"N": {"count": 2, "shortest_Å": 2.06, "mean_Å": 2.16}, "W": {"count": 8, "shortest_Å": 2.71, "mean_Å": 3.04}}, "charge_e": 0.9, "volume_Å³": 16.1, "moment_μB": 0.0}, "at_the_start": {"neighbours": {"N": {"count": 3, "shortest_Å": 2.0, "mean_Å": 2.09}, "W": {"count": 6, "shortest_Å": 2.78, "mean_Å": 3.04}}, "charge_e": 1.46, "volume_Å³": 15.1, "moment_μB": 0.0, "atoms_near": "N 1.36 -1.45 -0.24; N -1.79 -0.92 0.48; N 0.62 0.50 2.05; N 0.45 1.93 -1.66; N -1.18 2.36 0.80; W 0.97 2.43 0.94; W -2.64 0.98 -0.12; W 0.56 -1.97 -2.07; W -2.05 -1.56 -1.45; W 3.15 -0.87 -0.56; W 1.49 0.83 -2.98; N -0.75 -3.24 -1.15; N 2.38 -0.89 -2.51"}, "at_the_top": {"neighbours": {"N": {"count": 3, "shortest_Å": 1.97, "mean_Å": 2.06}, "W": {"count": 5, "shortest_Å": 2.62, "mean_Å": 3.07}}, "charge_e": 1.49, "volume_Å³": 16.6, "moment_μB": 0.0}, "moving_most_across_the_top": "the guest", "at_the_end": {"neighbours": {"N": {"count": 4, "shortest_Å": 2.05, "mean_Å": 2.15}, "W": {"count": 6, "shortest_Å": 3.13, "mean_Å": 3.28}}, "charge_e": 1.81, "volume_Å³": 14.6, "moment_μB": 0.0}, "jump_Å": 1.53, "neighbours_left_behind": 3, "other_atoms_that_moved_over_1_Å": ["N 1.2"], "band": [[0.0, 0.0], [0.2, 0.09], [0.3, 0.19], [0.7, 0.42], [1.1, 0.16], [1.4, 0.11], [1.6, -0.29], [1.6, -0.76], [1.5, -1.09], [1.5, -1.15], [1.5, -1.16]], "moved_with_spin": false, "rise_in_the_cell's_pressure_from_start_to_top_GPa": -1.27, "estimated_change_at_a_relaxed_volume_eV": {"barrier": 0.07}}, "notes_on_the_results": {"doubts": ["At the end, the guest lies over 1 Å from its place in the hop of the host's own atom."]}}], "run_times": ["r²SCAN relaxations and elastic bands in our DFT code, for a hop into a vacancy, 4 runs (111 atoms): 33 to 55 s each on one H200.", "searches for lower electronic states, and single points in r²SCAN, PBEsol and RPBE, in our DFT code, 5 runs (111 to 112 atoms): 30 to 101 s each on one H200.", "a search for paths on the learned potential PET-MAD-S 1.6, 4 runs (111 atoms): 53 to 524 s each on 4 vCPUs (Intel Xeon).", "r²SCAN relaxations and elastic bands in our DFT code, for a hop into a vacancy, 4 runs (111 atoms): 326 to 1,291 s each on 16 vCPUs (AMD EPYC 9755, Intel Xeon, Intel Xeon 6975P-C, Intel Xeon Platinum 8488C).", "searches for lower electronic states, and single points in r²SCAN, PBEsol and RPBE, in our DFT code, 8 runs (111 to 112 atoms): 453 to 4,358 s each on 16 vCPUs (AMD EPYC, AMD EPYC 9755, Intel Xeon).", "r²SCAN relaxations in our DFT code, of a guest on the host's site, 4 runs (112 atoms): 135 to 194 s each on 8 vCPUs (AMD EPYC).", "r²SCAN relaxation of an element's crystal in our DFT code, 2 runs (1 to 2 atoms): 9 to 18 s each on 8 vCPUs (AMD EPYC).", "PBEsol relaxation of an element's crystal in our DFT code, 2 runs (1 to 2 atoms): 7 to 12 s each on 8 vCPUs (AMD EPYC).", "RPBE relaxation of an element's crystal in our DFT code, 2 runs (1 to 2 atoms): 8 to 16 s each on 8 vCPUs (AMD EPYC).", "searches for lower electronic states, and single points in r²SCAN, PBEsol and RPBE, in our DFT code, 2 runs (112 atoms): 30 to 36 s each on one H100."]}